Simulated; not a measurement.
{"formula": "MnTi2S6", "space_group": "C2/m", "property": "lattice thermal conductivity", "of": {"temperature_K": 300}, "method": {"name": "harmonic phonons by finite displacements in r²SCAN+rVV10", "program": "Our DFT code for the forces and phonopy 4.13 for the interpolation, with our own scripts for the force constants and sums", "known_error": "In our tests of r²SCAN, 11 of 136 crystals with a measured structure had an imaginary mode, and in 7 crystals whose lowest mode was at 20i to 73i cm⁻¹, VASP's lay within 9 cm⁻¹ of it."}, "notes": ["Wavevectors q are in the reciprocal axes of the conventional cell.", "The remaining notes are on the crystal's structure and ground state.", "r²SCAN+rVV10 can choose the wrong magnetic order, or give one to a crystal that really has none."], "caution": "Some of these results are doubtful; see the notes after them.", "values": {"conductivity_W_per_m_K": null}, "structure": {"cell": {"a": 15.184, "b": 3.392, "c": 7.105, "beta": 107.03}, "sites": [["Mn", "2a", 0, 0, 0], ["Ti", "4i", 0.3335, 0, 0.6687], ["S", "4i", 0.1615, 0, 0.0872], ["S", "4i", 0.1671, 0, 0.5748], ["S", "4i", 0.4999, 0, 0.771]], "relaxed_in": "r²SCAN+rVV10", "starting_structure": "a calculated one from the Alexandria database"}, "ground_state": {"method": "r²SCAN+rVV10", "program": "our DFT code", "energy_above_hull_meV_per_atom": 23, "magnetic_order": "antiferromagnetic"}, "notes_on_the_results": {"notes": ["No conductivity was calculated, since the Boltzmann equation needs every phonon to be real.", "With so small a gap the electrons are smeared by 0.15 eV, as a metal's are, which can put some of them across it.", "There are imaginary modes at 4 of the 6 wavevectors that were calculated. The lowest calculated mode is 56i cm⁻¹ at the zone-boundary point q = (1, 0, 0). It has 88% of its kinetic energy on Ti and 11% on S, and moves the atoms mostly along b. Ti moves furthest. So the crystal would distort at 0 K, unless zero-point motion prevents it. Heat can make such a structure stable, which harmonic phonons can't show.", "The remaining notes are on the crystal's structure and ground state.", "Calculated moments can open a gap as narrow as this crystal's in one that is really a metal, as r²SCAN's do in TaSe₂, though a real gap may also be wider."]}, "run_times": {"this_property": ["Our DFT code, r²SCAN+rVV10 single point, 81 runs (spin-polarised): from 39 s (18 atoms, 192 k-points) to 5.7 min (36 atoms, 96 k-points) on 16 vCPUs, summing to 1.9 h.", "phonopy, phonon spectrum and thermal properties from given force constants (9 atoms): 2 s on 4 vCPUs (AMD EPYC).", "phonopy, phonon density of states from given force constants (9 atoms): 2 s on 4 vCPUs (AMD EPYC).", "Together these used 30 vCPU-hours."]}}